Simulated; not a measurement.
{"formula": "Ga2Se3", "space_group": "Cc", "property": "an insulator's band gap by Slater's half-occupation idea, a semilocal stand-in for GW", "method": {"name": "the DFT-1/2 method, starting from the crystal as relaxed in r²SCAN", "program": "VASP 6.6.1; Quantum ESPRESSO 7.5 for the free atoms' tabulated potentials", "run_in": "PBEsol-1/2", "in_general": "Ferreira, Marques and Teles's method (2008) adds to PBEsol the change in an atom's potential on losing half an electron, cut off to give the widest gap. It is self-consistent, without spin–orbit coupling. Against Tran and Blaha's measured gaps (2017), ours average 0.3 eV too wide for 32 semiconductors (at worst 1.0), and too narrow for five wide-gap oxides (0.5), seven wide-gap halides (1.0), and copper(I) oxide and halides (0.9). Quantum ESPRESSO's atomic code gives that change in the potential, and VASP the levels. Our own scripts trim the change, add it to the PAW data, choose the shells and radii, and find the band edges.", "caveats": ["Its base functional and its rule for d shells were kept here partly because the alternatives overshot measured gaps further, and this crystal may have been among those compared."]}, "values": {"band_gap_in_PBEsol-1/2_in_eV": 1.97, "excess_of_the_least_direct_gap_over_the_band_gap_in_PBEsol-1/2_in_eV": 0}, "structure": {"cell": {"a": 6.727, "b": 11.829, "c": 6.696, "beta": 108.6}, "sites": [["Ga", "4a", 0, 0.085, 0], ["Ga", "4a", 0.032, 0.2514, 0.5036], ["Se", "4a", 0.1342, 0.4146, 0.3631], ["Se", "4a", 0.145, 0.2565, 0.8898], ["Se", "4a", 0.1617, 0.0782, 0.3849]], "relaxed_in": "r²SCAN", "starting_structure": "a measured one from the Crystallography Open Database"}, "notes_on_the_results": {"notes": ["Band gap in PBEsol-1/2, by VASP, on the structure that r²SCAN gave: 1.97 eV, direct, at Γ.", "In plain PBEsol, the valence top's projection on the atoms' orbitals is 93% Se p. Half an electron was taken from Se 4p.", "The radius was scanned on a coarser k-mesh, where plain PBEsol gives a gap of 1.08 eV. With Se 4p's potential cut off at 1.66, 1.94 and 2.27 Å, the gap is 1.78, 1.97 and 1.82 eV, so 1.96 Å was taken, at the peak of a curve through those.", "With the correction, the projection is 95% Se p at the valence top, and 43% Ga s, 29% Se p and 24% Se s at the conduction bottom.", "Band gap in r²SCAN itself, by our DFT code in the ground state: 1.62 eV, direct, at Γ."]}, "run_times": {"this_calculation": ["VASP, PBEsol-1/2 ground state and band-edge search, with the coarser runs that choose the correction (10 atoms, 36 k-points): 97 s on 16 vCPUs (Intel Xeon)."]}}